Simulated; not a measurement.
{"formula": "Ni6RuGa", "space_group": "Fmmm", "property": "Mössbauer parameters", "of": {"nucleus": "99Ru"}, "method": {"name": "r²SCAN", "program": "dft", "known_error": "In our tests its isomer shifts missed 11 measured ones by 0.06 mm/s on average, of a range of 1.9."}, "notes": ["The parameters are for atoms at rest. Velocities are for the γ ray of 89.4 keV. The coupling is eQVzz, for the excited level's tabulated quadrupole moment Q of +231 mb (Stone, IAEA, INDC(NDS)-0833, 2021).", "The hyperfine field rests on the calculated magnetic order, leaves out its orbital and dipolar parts, which can be as large, and isn't given as a value. In our tests on two oxides, with parallel spins, it was 0.9 and 2.9 times the measured one.", "The isomer shift is against Ru metal, from the density at the nucleus by a straight line that is fitted to the measured shifts of 11 sites. Four of those are complex ions, which we calculated in salts of our own choice. We haven't compared this nucleus's calculated couplings with measured ones.", "The gradients are those of the magnetic state, whose order, uneven filling of the orbitals or slight distortion can give a site a gradient or an asymmetry that the structure's symmetry forbids.", "The remaining notes are on the crystal's structure and ground state.", "r²SCAN can give a metal moments that are too large, or that the real one lacks, and can choose the wrong order."], "caution": "The crystal's structure or ground state is in some doubt; see the notes after the results.", "structure": {"cell": {"a": 5.036, "b": 7.127, "c": 10.1}, "sites": [["Ni", "8i", 0, 0, 0.2501], ["Ni", "16j", 0.25, 0.25, 0.1307], ["Ru", "4a", 0, 0, 0], ["Ga", "4b", 0, 0, 0.5]], "relaxed_in": "r²SCAN", "starting_structure": "a calculated one from the Alexandria database"}, "values": {"sites": {"Ru": {"isomer_shift_mm_per_s": -0.15, "quadrupole_coupling_mm_per_s": 0.2, "Vzz_1e21_V_per_m2": 2.55, "asymmetry": 0.61, "Vzz_axis": "along c (towards a neighbouring Ni)", "contact_hyperfine_field_T": null}}}, "ground_state": {"method": "r²SCAN", "program": "dft", "energy_above_hull_meV_per_atom": 83, "magnetic_order": "ferromagnetic"}, "notes_on_the_results": {"notes": ["At Ru the calculation gives a contact hyperfine field of −35.6 T, counted as positive along the crystal's net spin moment.", "By Löwdin's projections, Ru's d orbitals hold 7.46 electrons, and dxy + dx²−y² − (dxz + dyz)/2 − dz² is +0.12, with z along the axis of Vzz. These counts move charge from anions to cations, so they compare only between sites with like neighbours, and to about 0.03 electron. A positive imbalance makes Vzz more positive, but uneven p orbitals, which aren't counted, often outweigh it.", "The remaining notes are on the crystal's structure and ground state.", "The ground state leaves out spin–orbit coupling, which is strong on Ru, and can change or remove the moments, and with them the order and any gap."]}, "run_times": {"this_property": ["r²SCAN single point with electric field gradients, 2 runs (8 atoms, spin-polarised): 66 s (2,592 k-points) and 2.0 min (4,096 k-points) on 16 vCPUs (AMD EPYC).", "r²SCAN single point (8 atoms, 1,152 k-points, spin-polarised): 49 s on 16 vCPUs (AMD EPYC).", "Together these used 62 vCPU-minutes."]}}